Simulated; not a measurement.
{"formula": "KNaC2", "space_group": "Pnma", "property": "band gap", "method": {"name": "HSE06, without phonons or spin–orbit coupling, but for the values that name the coupling", "program": "dft", "known_error": "In our tests on crystals other than halides to which it gave 4 to 6 eV, HSE06 missed 14 measured band gaps by 0.4 eV on average, nearly always too narrow, and 28 edges of absorption by as much, either way."}, "notes": ["HSE06's band edges were sought on its k-mesh, at points where the ground state's bands lie at or near their edges, and where its own levels pointed to a narrower gap. So a place that symmetry doesn't fix is usually taken from those bands, and is only rough.", "Coordinates of k are in the reciprocal axes of the conventional cell."], "values": {"band_gap_eV": 5.47, "gap_type": "indirect", "valence_top_at": "near k = (0, 0.4, 0)", "conduction_bottom_at": "Γ", "least_direct_gap_eV": 5.55, "least_direct_gap_at": "near k = (0, 0.43, 0.18)", "band_gap_with_spin_orbit_eV": 5.47}, "structure": {"cell": {"a": 7.358, "b": 5.472, "c": 7.597}, "sites": [["K", "4c", 0.0033, 0.25, 0.1918], ["Na", "4c", 0.1406, 0.25, 0.5987], ["C", "8d", 0.2155, 0.6352, 0.4112]], "relaxed_in": "r²SCAN", "starting_structure": "a calculated one from the Materials Cloud three-dimensional crystals database, as copied in the data set Massive Atomic Diversity"}, "ground_state": {"method": "r²SCAN", "program": "dft", "energy_above_hull_meV_per_atom": 133, "band_gap_eV": 4.45, "magnetic_order": "none"}, "notes_on_the_results": {"notes": ["Spin–orbit coupling doesn't change the gap in r²SCAN on this structure, and so is taken not to change HSE06's."]}, "run_times": {"this_property": ["HSE06 single point with band energies (16 atoms, 16 k-points, bands at 3 k-points): 16 s on 16 vCPUs (AMD EPYC).", "r²SCAN+SOC single point with band energies (16 atoms, 45 k-points, with a search for the band edges over many further k-points): 10 s on 16 vCPUs (AMD EPYC).", "Together these used 6.9 vCPU-minutes.", "Of these, the runs added for a study of the band edges with spin–orbit coupling (methods run: r²SCAN+SOC) used 2.7 vCPU-minutes.", "A calculation may also rest on runs that weren't added for it."]}}